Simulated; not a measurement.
{"formula": "Mg2NF", "space_group": "R-3m", "property": "relaxed structure and formation energy", "method": {"name": "r²SCAN", "program": "dft", "known_error": "On compounds other than oxides and halides in our tests, it missed measured formation enthalpies by 0.06 eV per atom and volumes by 1.6% on average. Its competing phases and elements may have used any of our builds. Put on one zero, their energies agreed within 0.13 meV per atom in nine of ten, but about one magnetic run in fifty ended in another state."}, "notes": ["A learned potential took the relaxation's first steps, and DFT finished it. No distortion of lower symmetry was looked for, except any that an order of spins or orbitals brings, so the crystal may be unstable against one.", "The hull is built from a list of measured and predicted phases of these elements, in the same method. Most of those were relaxed by a learned potential and then loosely by DFT, which in a few left the potential's cell as it was.", "The formation energy is relative to hcp Mg, N₂ molecules and F₂ molecules.", "The gap in r²SCAN is typically 20 to 30% too narrow, by our tests."], "values": {"formation_energy_eV_per_atom": -1.922, "energy_above_hull_meV_per_atom": 104, "cohesive_energy_eV_per_atom": 4.19, "band_gap_eV": 1.32, "gap_is_direct": true, "least_direct_gap_eV": 1.32, "density_g_per_cm3": 3.08, "volume_Å3_per_atom": 10.99, "magnetic_order": "none", "dimensions_of_bonding": 3, "is_polar": false, "nearest_neighbours_Å": {"Mg–N": 2.09, "Mg–F": 2.38}, "neighbours": {"Mg": "3 N at 2.09 Å and 3 F at 2.38 Å [MgN₃F₃ octahedron, uneven bonds, angles 83 to 98°]", "N": "6 Mg at 2.09 Å", "F": "6 Mg at 2.38 Å"}, "shortest_distances_of_other_pairs_Å": {"Mg–Mg": 2.73}, "lowest_mixture_of_other_formulas": [{"formula": "Mg3NF3", "space_group": "Pm-3m", "share_of_atoms": 0.583, "formation_energy_eV_per_atom": -2.814, "structure_is_from": "the Materials Project"}, {"formula": "Mg3N2", "space_group": "Ia-3", "share_of_atoms": 0.417, "formation_energy_eV_per_atom": -0.922, "structure_is_from": "the Materials Project"}], "energy_above_that_mixture_meV_per_atom": 104}, "measured": ["Measured on Mg2NF (tetragonal, I41/amd): density 3.07 g/cm³ (X-ray density, powder X-ray diffraction).", "Measured on Mg2NF (I41/amd): volume 11.00 Å³/atom (diffraction)."], "structure": {"cell": {"a": 3.156, "c": 15.281}, "sites": [["Mg", "6c", 0, 0, 0.2668], ["N", "3a", 0, 0, 0], ["F", "3b", 0, 0, 0.5]], "relaxed_in": "r²SCAN", "before_relaxation": {"source": "a calculated one from the Alexandria database", "space_group": "R-3m", "cell": {"a": 3.191, "c": 15.524}, "sites": [["Mg", "6c", 0, 0, 0.2672], ["N", "3a", 0, 0, 0], ["F", "3b", 0, 0, 0.5]]}}, "notes_on_the_results": {"notes": ["Through its 3 N and 3 F, Mg shares edges with 12 Mg, and corners with 6 Mg (Mg–N/F–Mg 180°).", "Another structure of this formula, one from the Materials Project in space group I4_1/amd, lies 100 meV per atom below the crystal. That structure has a formation energy of −2.022 eV per atom and 10.9 Å³ per atom, and is listed with 8 atoms in its primitive cell. On its own mesh of k-points, that structure's gap is 2.9 eV in r²SCAN. The Materials Project or the COD lists a sample in that space group.", "The relaxed crystal is itself among the listed phases, one built by analogy.", "No moments survive from a start with parallel spins.", "The band gap is direct, at Γ."]}, "run_times": {"relaxation_and_ground_state": ["The learned potential PET-MAD, first guess at the structure, which DFT may not use (4 atoms): 17 s on 4 vCPUs (AMD EPYC).", "r²SCAN single point, 2 runs (4 atoms): 4 s (256 k-points, spin-polarised) and 4 s (864 k-points) on 4 vCPUs (AMD EPYC).", "r²SCAN relaxation (4 atoms, 256 k-points, 6 steps): 5 s on 4 vCPUs (AMD EPYC).", "r²SCAN single point with band energies, 2 runs (4 atoms, 196 k-points): 4 s (bands at 13 k-points) and 5 s (bands at 150 k-points) on 4 vCPUs (AMD EPYC).", "Together these used 2.6 vCPU-minutes."]}}